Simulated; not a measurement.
{"formula": "Zr2NiSiP", "space_group": "P6_3/mmc", "property": "electric field gradients and quadrupole couplings", "method": {"name": "r²SCAN", "program": "our DFT code", "known_error": "In our tests on 74 crystals, 83 quadrupole couplings of various elements lay typically 10% from the measured ones, and within 25% four times in five, though small ones can be far off."}, "notes": ["The gradients are for atoms at rest. Vzz is the tensor's principal value of largest size. A coupling is the size of eQVzz/h, for the isotope's tabulated quadrupole moment Q (Stone, IAEA, INDC(NDS)-0833, 2021).", "The gradient at Ni is less sure than the known error says. In our repeats of gradients over 0.3 × 10²¹ V/m² that passed our other checks, our DFT code's and VASP's sizes differed by over a quarter at 17 of 48 sites of Ni and 12 of 44 of Ir, against 4% of all others."], "caution": "Some of these results are doubtful; see the notes after them.", "structure": {"cell": {"a": 3.853, "c": 12.909}, "sites": [["Zr", "4f", "1/3", "2/3", 0.6116], ["Ni", "2b", 0, 0, 0.25], ["Si", "2c", "1/3", "2/3", 0.25], ["P", "2a", 0, 0, 0]], "relaxed_in": "r²SCAN", "starting_structure": "a calculated one, made by putting other elements into a structure from the Materials Project or the Crystallography Open Database and relaxing it with the learned potential PET-OMat"}, "values": {"sites": {"Zr": {"Vzz_1e21_V_per_m2": -2.08, "asymmetry": 0.0, "isotope": "91Zr", "quadrupole_coupling_size_MHz": 8.84, "highest_NQR_line_MHz": 2.65}, "Ni": {"Vzz_1e21_V_per_m2": 2.04, "asymmetry": 0.0, "Vzz_axis": "along c", "isotope": "61Ni", "quadrupole_coupling_size_MHz": 7.98, "highest_NQR_line_MHz": 3.99}, "Si": {"Vzz_1e21_V_per_m2": 1.91, "asymmetry": 0.0}, "P": {"Vzz_1e21_V_per_m2": 1.84, "asymmetry": 0.0}}}, "ground_state": {"method": "r²SCAN", "program": "our DFT code", "energy_above_hull_meV_per_atom": 18, "magnetic_order": "none"}, "notes_on_the_results": {"notes": ["By Löwdin's projections, Ni's d orbitals hold 8.89 electrons, and dxy + dx²−y² − (dxz + dyz)/2 − dz² is −0.11, with z along the axis of Vzz. These counts move charge from anions to cations, so they compare only between sites with like neighbours, and to about 0.03 electron. A positive imbalance makes Vzz more positive, but uneven p orbitals, which aren't counted, often outweigh it.", "At Zr, Si and P, a coarser mesh of k-points may change the gradient by up to a quarter, or by 0.04 × 10²¹ V/m² where it is small."]}, "run_times": {"this_property": ["Our DFT code, r²SCAN single point with electric field gradients (10 atoms, 3,087 k-points): 15 s on 16 vCPUs (AMD EPYC).", "Our DFT code, r²SCAN single point with electric field gradients (10 atoms, 1,445 k-points): 25 s on 4 vCPUs (AMD EPYC).", "Our DFT code, r²SCAN single point (10 atoms, 676 k-points): 17 s on 4 vCPUs (AMD EPYC).", "Together these used 6.8 vCPU-minutes."]}}